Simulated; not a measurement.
{"formula": "Cs3H2I", "space_group": "P-3m1", "property": "Bader charges", "method": {"name": "r²SCAN+rVV10, with Bader's analysis of the density", "program": "our DFT code", "known_error": "In our tests on over 100 crystals, our DFT code's and VASP's mean charges of an element differed by 0.01 e in the median, and by about 0.3 e at most, in perchlorates, where our DFT code's match a calculation with all the electrons."}, "notes": ["A Bader charge is not an oxidation state: in a salt it's usually smaller, and in an alloy it also counts how the atoms share the space.", "Our own script averages the atoms' charges, and gives any maximum of the density on a bond between two like atoms of a non-metal or metalloid to those atoms.", "The values leave out spin–orbit coupling.", "The remaining notes are on the crystal's structure and ground state.", "The gap in r²SCAN+rVV10 is typically 20 to 30% too narrow, by our tests."], "structure": {"cell": {"a": 4.784, "c": 11.718}, "sites": [["Cs", "1a", 0, 0, 0], ["Cs", "2d", "1/3", "2/3", 0.2834], ["H", "2d", "1/3", "2/3", 0.8584], ["I", "1b", 0, 0, 0.5]], "relaxed_in": "r²SCAN+rVV10", "starting_structure": "a calculated one from the Open Quantum Materials Database"}, "values": {"mean_charges_e": {"Cs": 0.78, "H": -0.77, "I": -0.8}, "mean_basin_volumes_Å3": {"Cs": 42.5, "H": 22.1, "I": 58.6}}, "ground_state": {"method": "r²SCAN+rVV10", "program": "our DFT code", "energy_above_hull_meV_per_atom": 46, "magnetic_order": "none"}, "run_times": {"this_property": ["Our DFT code, r²SCAN+rVV10 single point with Bader charges (6 atoms, 243 k-points): 11 s on 4 vCPUs (Intel Xeon)."]}}